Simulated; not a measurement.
{"material": "amorphous SiO₂/largely crystalline HfO₂ with an oxide layer of Bi, at 10.9×10¹⁴ cations/cm²", "family": "thinner and thicker dipole layers between amorphous silica and largely crystalline hafnia", "design": {"dopant": "Bi", "codopant": null, "share": 50, "cations": 12}, "added_cations_1e14_per_cm2": {"Bi": 10.88}, "method": "Learned potentials made this structure. NEP89 quenched the two films, and PET-MAD relaxed them, and then, with every mass set to 25 u, melted the middle of the stack at 5000 K, held it at 3200 K for 4.5 ps, cooled it to 1400 K in 9 ps and then to 100 K, and relaxed it. r²SCAN at 500 eV (PAW, Γ point, dipole correction) then relaxed it for up to 12 steps, towards 0.12 eV/Å. Atoms tagged 0 stayed where the potentials put them, and those tagged 2 moved as one body. The undoped stacks' and crystalline oxides' values were calculated beforehand in the DFT code, with the same PAW files. A threshold shift is the vacuum step of a blank, which is the same stack with a layer of HfO₂, less this stack's. The blank's layer has as many cations as this one. What HSE06 adds to the blank is taken from a blank with eight. No cell was tested for whether bonds still join the silica to the hafnia.", "check_against_measurements": "At this dose the method failed its check. With La, Al and Y, mean shifts from the blank were 0.37 V off, where predicting no shift gives 0.29, though the three came out in the measured order. From the stack with no layer, which wasn't the check's zero, they were 0.20 V off. The measured values were interpolated or scaled from other doses, and the other elements and quantities are unchecked at this one. No measured shift was compared for Bi.", "limits": "There is no silicon channel, gate metal or fixed charge, and the layer was put at the interface by hand. The potentials have no explicit long-range electrostatics. PET-MAD's energies favour large dipoles more than r²SCAN's do, so it probably exaggerates differences between layers. The slab's free faces can set its gap. The melt's height is fixed by an assumed volume for each oxide, which the added thickness mostly repeats.", "note": "This is one small glass. Its step scatters from glass to glass by 0.6 to 1.2 V, depending on the layer, so only the mean of many is a prediction. A state's shares are as the DFT code divides it among the atoms, and another division would give other shares.", "zero_of_the_shifts": "The blank only adds HfO₂ to HfO₂, which should shift nothing, yet its vacuum step lies 0.41 ± 0.05 V from that of the stack with no layer, for an unknown cause. So the zero of these shifts is unsure by about that much, and those from the blank were mostly more negative than the measured ones.", "threshold_shift_of_all_cells_V": {"mean": -0.987, "standard_error": 0.062, "cells": 127, "mean_from_the_stack_with_no_layer": -0.577}, "r2SCAN": {"vacuum_step_hafnia_less_silica_eV": -0.223, "slab_gap_eV": 2.843, "highest_filled_state_shares": {"O": 0.95, "Si": 0.0, "Hf": 0.05, "Bi": 0.0}, "lowest_empty_state_shares": {"O": 0.44, "Si": 0.02, "Hf": 0.02, "Bi": 0.52}, "threshold_shift_V": -1.028, "largest_force_left_eV_per_angstrom": 0.313, "dopants": {"Bi": {"effective_coordination_number": 3.73, "oxygen_bond_angstrom": 2.204, "share_of_its_oxygens_on_Si": 0.35, "share_of_its_oxygens_on_Hf": 0.48}}, "Si_O_Si_bridges": 42, "oxygens_on_one_Si": 12, "O_O_bonds": 0}, "structure_from_the_learned_potentials": {"cell_angstrom": [10.5, 10.5, 31.0], "elements": "O O O O Si O O Si Si Si O O Si O O O O Si Si O O O O O Si Si O Si O O O O O Si Si Si O Si Si Si Si O O O O O O Si O O O O O O O O O O Si Si Si O O Si O O Si O O O Si O O O Hf O O Hf O O O Hf O O Hf O Hf Hf O O O O Hf Hf Hf O O O Hf Hf O O O O O O O Hf Hf Hf Hf O O Hf Hf O O O O Hf O O Hf Hf O Hf O Hf O O O Hf O O O O O O Hf O O O O O O Bi O O O Bi Bi O O O O Bi O O O Bi O Bi O Bi Bi O O O O O Bi Bi Bi Bi", "tags": "010010111110011101101110100110101000000001110010011010100001000001101110212112121222212221121112211222222211111112221111121121121212121222221211111111111111111111111111111111", "positions_angstrom": [[6.782, 2.084, 7.377], [9.256, 8.378, 10.597], [2.41, 1.189, 8.175], [6.141, 0.869, 5.138], [2.948, 8.057, 12.199], [6.708, 7.78, 6.406], [4.182, 7.906, 11.124], [9.635, 2.405, 11.157], [10.311, 5.059, 9.654], [8.822, 8.034, 15.273], [2.42, 3.943, 11.927], [4.824, 8.987, 5.258], [7.979, 6.825, 6.824], [2.107, 1.578, 10.624], [4.929, 5.769, 9.955], [1.035, 5.756, 10.492], [10.348, 5.186, 8.059], [2.615, 0.41, 9.572], [8.351, 7.367, 9.754], [9.706, 1.882, 7.78], [10.409, 1.85, 12.475], [9.572, 9.96, 18.639], [8.911, 5.826, 10.129], [5.014, 4.557, 7.574], [5.158, 0.843, 10.987], [10.426, 5.354, 6.444], [1.465, 5.712, 5.992], [1.548, 5.338, 11.996], [2.007, 9.439, 9.269], [2.702, 5.34, 8.27], [10.319, 3.524, 10.168], [10.083, 3.88, 5.887], [8.364, 3.222, 11.812], [9.359, 0.531, 8.614], [7.016, 2.098, 5.764], [4.957, 0.007, 5.866], [5.346, 5.989, 5.316], [6.513, 0.741, 8.234], [1.21, 9.049, 7.898], [5.143, 7.518, 5.926], [9.977, 2.309, 6.233], [6.784, 7.521, 10.191], [2.408, 3.671, 18.604], [3.646, 8.916, 13.411], [9.336, 6.486, 5.948], [7.905, 10.429, 8.253], [4.061, 0.021, 10.135], [2.366, 6.455, 7.143], [0.948, 1.643, 5.898], [4.44, 2.161, 11.647], [6.244, 1.14, 9.808], [7.331, 5.355, 7.013], [1.579, 8.797, 11.823], [8.602, 1.874, 5.424], [3.69, 3.518, 9.622], [1.222, 7.476, 7.688], [6.362, 3.542, 5.364], [3.753, 7.246, 6.789], [2.174, 0.802, 6.578], [5.469, 6.923, 10.954], [5.979, 4.816, 6.294], [10.334, 9.829, 8.173], [5.356, 10.391, 7.463], [4.13, 4.898, 8.891], [1.809, 9.721, 6.55], [2.541, 6.502, 12.606], [3.116, 2.842, 10.962], [3.577, 0.885, 5.758], [9.413, 1.051, 10.188], [5.976, 6.378, 12.408], [4.946, 9.934, 13.673], [8.545, 7.534, 8.144], [7.654, 5.451, 24.036], [9.416, 4.082, 22.001], [2.402, 6.57, 24.333], [7.706, 6.779, 15.014], [3.95, 6.931, 20.003], [9.404, 1.319, 24.334], [9.401, 1.586, 22.17], [7.652, 7.978, 23.844], [4.551, 9.647, 20.679], [4.152, 3.987, 25.433], [4.144, 2.73, 23.85], [5.902, 7.943, 25.796], [2.402, 1.322, 24.334], [4.421, 4.464, 19.84], [5.904, 6.569, 24.328], [4.151, 9.236, 25.431], [2.405, 5.136, 25.862], [2.298, 9.244, 21.745], [2.183, 9.642, 18.868], [0.649, 7.977, 23.846], [6.021, 5.649, 20.495], [2.61, 0.277, 20.51], [4.175, 2.994, 21.666], [5.905, 5.135, 25.856], [0.65, 2.728, 23.851], [0.641, 6.687, 20.106], [5.999, 0.525, 20.255], [5.903, 1.32, 24.332], [9.403, 2.692, 25.804], [2.4, 7.944, 25.802], [5.902, 10.384, 25.859], [2.403, 10.386, 25.86], [4.152, 0.205, 24.04], [7.652, 2.727, 23.848], [2.394, 4.029, 21.592], [9.336, 5.593, 20.561], [7.661, 3.008, 21.748], [0.614, 2.862, 21.702], [4.016, 8.006, 21.749], [2.435, 6.7, 22.155], [10.064, 9.445, 21.528], [0.652, 9.232, 25.431], [7.653, 9.232, 25.429], [9.403, 10.382, 25.861], [9.879, 7.358, 16.356], [2.47, 6.089, 17.982], [5.689, 6.827, 22.07], [9.26, 0.307, 20.482], [9.537, 6.702, 22.184], [7.653, 0.202, 24.042], [4.168, 4.246, 17.631], [2.238, 5.323, 20.003], [9.402, 7.941, 25.799], [0.672, 7.909, 21.777], [4.139, 1.644, 20.131], [7.654, 3.986, 25.429], [5.869, 4.138, 21.933], [9.401, 5.135, 25.858], [2.435, 1.571, 22.183], [0.653, 3.984, 25.435], [0.351, 4.154, 19.99], [5.901, 2.695, 25.8], [3.229, 3.907, 15.893], [0.653, 0.201, 24.041], [0.654, 5.45, 24.042], [2.401, 2.694, 25.806], [9.404, 6.568, 24.329], [4.144, 7.98, 23.846], [5.906, 1.558, 22.114], [4.151, 5.453, 24.041], [7.641, 4.392, 20.208], [7.492, 9.669, 20.398], [5.631, 10.452, 12.253], [2.617, 2.126, 14.975], [2.192, 8.139, 16.39], [2.259, 1.172, 16.832], [7.708, 1.738, 20.165], [1.156, 6.17, 16.145], [8.633, 5.168, 12.708], [10.21, 4.762, 17.312], [6.055, 8.912, 14.293], [8.389, 2.404, 16.724], [0.717, 1.371, 20.193], [6.449, 1.218, 16.478], [0.263, 5.123, 12.952], [4.603, 0.61, 14.703], [8.238, 9.316, 16.043], [5.668, 6.913, 14.479], [8.521, 4.056, 14.582], [9.327, 2.045, 14.474], [7.743, 6.744, 19.734], [7.828, 8.745, 18.389], [10.126, 9.47, 12.152], [5.104, 6.014, 17.356], [9.558, 8.256, 13.83], [5.628, 2.966, 17.307], [6.212, 0.071, 18.221], [0.518, 2.674, 15.414], [1.026, 9.844, 17.14], [8.159, 4.513, 16.728], [3.842, 7.772, 17.953], [0.594, 2.813, 18.024]]}, "structure_after_r2SCAN": {"cell_angstrom": [10.5, 10.5, 31.0], "elements": "O O O O Si O O Si Si Si O O Si O O O O Si Si O O O O O Si Si O Si O O O O O Si Si Si O Si Si Si Si O O O O O O Si O O O O O O O O O O Si Si Si O O Si O O Si O O O Si O O O Hf O O Hf O O O Hf O O Hf O Hf Hf O O O O Hf Hf Hf O O O Hf Hf O O O O O O O Hf Hf Hf Hf O O Hf Hf O O O O Hf O O Hf Hf O Hf O Hf O O O Hf O O O O O O Hf O O O O O O Bi O O O Bi Bi O O O O Bi O O O Bi O Bi O Bi Bi O O O O O Bi Bi Bi Bi", "tags": "010010111110011101101110100110101000000001110010011010100001000001101110212112121222212221121112211222222211111112221111121121121212121222221211111111111111111111111111111111", "positions_angstrom": [[6.782, 2.084, 7.377], [9.33, 8.408, 10.475], [2.41, 1.189, 8.175], [6.141, 0.869, 5.138], [2.952, 7.974, 12.176], [6.708, 7.78, 6.406], [4.231, 7.862, 11.152], [9.719, 2.325, 11.131], [10.297, 5.034, 9.657], [9.026, 7.617, 14.854], [2.526, 3.9, 11.925], [4.824, 8.987, 5.258], [7.979, 6.825, 6.824], [2.177, 1.56, 10.606], [4.956, 5.814, 9.871], [1.033, 5.676, 10.521], [10.348, 5.186, 8.059], [2.644, 0.388, 9.556], [8.381, 7.352, 9.751], [9.706, 1.882, 7.78], [10.648, 1.844, 12.358], [10.02, 8.897, 18.198], [8.919, 5.822, 10.129], [5.014, 4.557, 7.574], [5.192, 0.77, 10.967], [10.426, 5.354, 6.444], [1.465, 5.712, 5.992], [1.578, 5.24, 12.01], [2.032, 9.425, 9.25], [2.702, 5.34, 8.27], [10.276, 3.49, 10.12], [10.083, 3.88, 5.887], [8.416, 2.986, 11.848], [9.359, 0.531, 8.614], [7.016, 2.098, 5.764], [4.957, 0.007, 5.866], [5.346, 5.989, 5.316], [6.513, 0.741, 8.234], [1.21, 9.049, 7.898], [5.143, 7.518, 5.926], [9.977, 2.309, 6.233], [6.828, 7.541, 10.217], [2.768, 2.796, 18.05], [3.616, 8.864, 13.387], [9.336, 6.486, 5.948], [7.905, 10.429, 8.253], [4.093, -0.022, 10.094], [2.366, 6.455, 7.143], [0.948, 1.643, 5.898], [4.495, 2.086, 11.651], [6.261, 1.134, 9.802], [7.331, 5.355, 7.013], [1.607, 8.73, 11.76], [8.602, 1.874, 5.424], [3.762, 3.507, 9.629], [1.222, 7.476, 7.688], [6.362, 3.542, 5.364], [3.753, 7.246, 6.789], [2.174, 0.802, 6.578], [5.516, 6.888, 10.929], [5.979, 4.816, 6.294], [10.334, 9.829, 8.173], [5.356, 10.391, 7.463], [4.13, 4.898, 8.891], [1.809, 9.721, 6.55], [2.553, 6.432, 12.588], [3.192, 2.803, 10.956], [3.577, 0.885, 5.758], [9.464, 0.985, 10.18], [6.012, 6.205, 12.312], [5.013, 9.729, 13.581], [8.545, 7.534, 8.144], [8.059, 4.552, 23.446], [9.772, 3.207, 21.346], [2.808, 5.672, 23.743], [7.743, 6.527, 14.808], [4.478, 6.162, 19.455], [9.81, 0.42, 23.744], [9.801, 0.722, 21.602], [8.057, 7.079, 23.254], [4.939, 8.849, 20.139], [4.558, 3.088, 24.843], [4.549, 1.831, 23.26], [6.308, 7.044, 25.206], [2.807, 0.423, 23.744], [4.75, 3.671, 19.365], [6.31, 5.67, 23.738], [4.557, 8.337, 24.841], [2.81, 4.238, 25.273], [2.664, 8.371, 21.094], [2.564, 8.881, 18.238], [1.055, 7.078, 23.257], [6.362, 4.839, 19.952], [3.017, -0.554, 19.917], [4.592, 2.149, 21.118], [6.311, 4.236, 25.266], [1.056, 1.829, 23.262], [1.064, 5.924, 19.499], [6.358, -0.27, 19.652], [6.309, 0.421, 23.743], [9.809, 1.793, 25.214], [2.805, 7.045, 25.212], [6.308, 9.485, 25.269], [2.809, 9.487, 25.27], [4.557, -0.694, 23.451], [8.057, 1.828, 23.259], [2.834, 3.15, 21.146], [9.8, 4.715, 19.87], [8.058, 2.162, 21.162], [1.031, 1.989, 21.162], [4.41, 7.204, 21.194], [2.841, 5.823, 21.518], [10.347, 8.581, 21.082], [1.058, 8.334, 24.842], [8.059, 8.333, 24.84], [9.809, 9.483, 25.271], [10.026, 6.86, 15.93], [2.896, 5.222, 17.571], [6.091, 5.992, 21.516], [9.659, -0.569, 19.959], [9.954, 5.79, 21.548], [8.059, -0.696, 23.452], [4.449, 3.526, 17.108], [2.658, 4.515, 19.603], [9.807, 7.042, 25.209], [1.021, 7.07, 21.191], [4.529, 0.838, 19.548], [8.06, 3.087, 24.839], [6.304, 3.308, 21.345], [9.807, 4.236, 25.268], [2.83, 0.675, 21.594], [1.059, 3.085, 24.846], [0.896, 3.368, 19.604], [6.307, 1.796, 25.211], [3.639, 3.274, 15.329], [1.059, -0.698, 23.451], [1.06, 4.551, 23.453], [2.807, 1.795, 25.216], [9.81, 5.67, 23.74], [4.55, 7.081, 23.257], [6.301, 0.716, 21.528], [4.557, 4.554, 23.452], [8.009, 3.57, 19.507], [7.836, 8.81, 19.788], [5.67, 10.311, 12.178], [2.764, 1.631, 14.475], [2.347, 7.205, 16.007], [2.156, 0.554, 16.202], [8.121, 0.869, 19.604], [1.116, 5.327, 15.948], [8.69, 4.94, 12.792], [10.232, 4.318, 17.466], [6.084, 8.679, 14.186], [8.732, 1.832, 16.566], [1.081, 0.495, 19.629], [6.878, 0.581, 16.026], [0.345, 4.916, 12.995], [4.764, 0.426, 14.624], [8.762, 9.098, 15.383], [5.707, 6.639, 14.376], [8.685, 3.773, 14.585], [9.622, 1.872, 14.359], [8.12, 5.954, 19.1], [8.172, 7.815, 17.931], [10.127, 9.245, 12.165], [5.489, 5.27, 16.855], [9.644, 7.542, 13.323], [6.055, 2.353, 16.921], [6.435, -0.621, 17.647], [0.832, 2.675, 15.252], [1.217, 8.995, 16.602], [8.12, 3.849, 16.876], [4.084, 7.003, 17.456], [0.889, 2.05, 17.528]]}, "run_times": ["melt and quench of 2 cells with the learned potential PET-MAD, 64 runs (174 atoms): 2,103 to 5,799 s each on 4 vCPUs (AMD EPYC, Intel Xeon).", "r²SCAN relaxation, 127 runs (174 atoms): 125 to 728 s each on 16 vCPUs (AMD EPYC, Intel Xeon).", "HSE06 single point, 4 runs (174 atoms): 515 to 901 s each on 16 vCPUs (AMD EPYC)."]}